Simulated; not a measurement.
{"material": "amorphous Al₀.₉Ti₀.₁O₀.₉₄N₀.₄ on GaSb", "family": "amorphous insulators on silicon, germanium and other cubic channels", "design": {"channel": "GaSb", "host": "Al", "guest": "Ti", "share": 0.1, "nitrogen": 0.3}, "what": "one periodic stack of amorphous Al₀.₉Ti₀.₁O₀.₉₄N₀.₄ and GaSb(001), with two interfaces", "formula": "Al74Ga48Ti8N36O85Sb40", "method": "A stack is periodic, with two abrupt interfaces on GaSb(001), and has no native oxide, interlayer, hydrogen or fixed charge. Both of the channel's faces end in Ga. The insulator has just enough extra anions to take the electrons of the faces' cut bonds. The insulator was melted and quenched between the faces by the learned potential PET-MAD, with every mass set to 25 u, under restraints that keep the channel whole, its back bonds free of anions, the anions apart and the film unpolarised. Then r²SCAN relaxed it for up to about eight steps at one k-point, with the channel's inner planes held, and lined up the two sides by the potentials at their atoms. The insulator's edges are medians over 6 cells of the glass alone, which PET-MAD quenched and r²SCAN relaxed. They are from PBE0 with 1/ε∞ of exact exchange, in one snapshot of PET-MAD's zero-point and 300 K vibrations. The channel's edges are HSE06's at r²SCAN's lattice, with the valence edge raised as spin–orbit coupling raises r²SCAN's. The code is our DFT code, but for the channel's lattice and spin–orbit shift and the glass's ε∞, which are VASP's.", "check_against_measurements": {"summary": "This method failed its check, against internal photoemission from one group on 12 channels and photoemission from seven groups on silicon. Between channels, a change in the insulator's conduction edge over the channel's valence edge was 0.68 eV off (root mean square), where 0.5 was allowed and predicting no change gives 0.70. A change of insulator was 0.69 eV off for electrons, against 0.64, and 0.87 for holes, against 0.92. Without silica, both were about twice as far off as predicting no change. Against internal photoemission, the conduction edges of insulators other than silica lay 0.5 eV too low on silicon, on average, and 0.5 eV too high on germanium. Barriers for holes were 0.7 eV too high on average, and Al₂O₃'s and HfO₂'s on silicon 0.9 to 2.3 eV too high. Nine of the alloy channels weren't compared, SiGe among them. The channel's gap, which the barrier for electrons subtracts, is unchecked, as are the density, the permittivity and the bonds.", "properties": {}}, "caveats": ["The potential feels no long-range field, and it sets where the ions near the interface end up, and so the interface's dipole. Melting eight pairs again in r²SCAN moved their mean barriers by up to 0.7 eV, and the standard errors leave that out.", "A stack has a gap if r²SCAN gives it over 0.3 eV at its one k-point. The others are averaged in, and the mean is unsound if they are the majority.", "By our own rule, a cell is partly crystallised if its cations' strongest Bragg peak is over half a perfect crystal's. Glassy ones have 0.15 to 0.4 of it, and some lie between.", "The hybrid's gaps of these glasses can miss those of real films by about 2 eV either way. Silica's is 9.9 eV against a measured 8.9 (Afanas'ev and Stesmans, 2000)."], "against_photoemission": "This very pair wasn't compared. In the check's Al₂O₃ on GaSb, the insulator's conduction edge over the channel's valence edge is within 0.1 eV of one group's measured value, and the barrier for holes is 1.14 eV above what follows from that group's gap of the insulator. Nitrogen moves the valence edge, and this design may miss by another amount.", "this_stack": {"electron_barrier_ev": 2.545, "hole_barrier_ev": 2.32, "r2scan_gap_at_one_k_point_ev": 0.241}, "mean_of_all_stacks": {"electron_barrier_ev": 2.139, "hole_barrier_ev": 2.726, "percent_with_a_gap": 70.0}, "partly_crystallised": false, "strongest_bragg_peak_of_the_cations": 0.15, "mean_atom_of_the_channel_faces": {"bonds_to_insulator_anions": 1.875, "bonds_to_insulator_cations": 0.312, "bonds_along_the_face": 0.125, "share_with_under_four_bonds": 0.125}, "largest_force_left_ev_angstrom": 0.115, "quench_ps": 13.8, "structure_from_learned_potential": {"lattice_angstrom": [[12.272, 0.0, 0.0], [0.0, 12.272, 0.0], [0.0, 0.0, 34.126]], "sites_fractional": [["Ga", 0.0065, 0.0318, 0.4458], ["Ga", 0.2311, 0.2271, 0.4566], ["Ga", 0.9758, 0.4873, 0.4494], ["Ga", 0.3282, 0.8073, 0.452], ["Ga", 0.4596, 0.9693, 0.4564], ["Ga", 0.7955, 0.2875, 0.4491], ["Ga", 0.52, 0.5499, 0.448], ["Ga", 0.7268, 0.7341, 0.4262], ["Sb", 0.1283, 0.3777, 0.4073], ["Sb", 0.3741, 0.1246, 0.4072], ["Sb", 0.1356, 0.8796, 0.4115], ["Sb", 0.3739, 0.6415, 0.403], ["Sb", 0.6263, 0.3829, 0.4104], ["Sb", 0.881, 0.1436, 0.398], ["Sb", 0.6183, 0.8992, 0.4023], ["Sb", 0.8851, 0.6223, 0.3985], ["Ga", 0.0134, 0.2622, 0.3578], ["Ga", 0.2497, 0.0017, 0.3618], ["Ga", 0.0129, 0.7613, 0.3611], ["Ga", 0.249, 0.5, 0.3612], ["Ga", 0.501, 0.2526, 0.3633], ["Ga", 0.7571, 0.0089, 0.3583], ["Ga", 0.5062, 0.7569, 0.3585], ["Ga", 0.7463, 0.4974, 0.3596], ["Sb", 0.125, 0.125, 0.3147], ["Sb", 0.375, 0.375, 0.3147], ["Sb", 0.125, 0.625, 0.3147], ["Sb", 0.375, 0.875, 0.3147], ["Sb", 0.625, 0.125, 0.3147], ["Sb", 0.875, 0.375, 0.3147], ["Sb", 0.625, 0.625, 0.3147], ["Sb", 0.875, 0.875, 0.3147], ["Ga", 0.0, 0.0, 0.2697], ["Ga", 0.25, 0.25, 0.2697], ["Ga", 0.0, 0.5, 0.2697], ["Ga", 0.25, 0.75, 0.2697], ["Ga", 0.5, 0.0, 0.2697], ["Ga", 0.75, 0.25, 0.2697], ["Ga", 0.5, 0.5, 0.2697], ["Ga", 0.75, 0.75, 0.2697], ["Sb", 0.125, 0.375, 0.2248], ["Sb", 0.375, 0.125, 0.2248], ["Sb", 0.125, 0.875, 0.2248], ["Sb", 0.375, 0.625, 0.2248], ["Sb", 0.625, 0.375, 0.2248], ["Sb", 0.875, 0.125, 0.2248], ["Sb", 0.625, 0.875, 0.2248], ["Sb", 0.875, 0.625, 0.2248], ["Ga", 0.0, 0.25, 0.1798], ["Ga", 0.25, 0.0, 0.1798], ["Ga", 0.0, 0.75, 0.1798], ["Ga", 0.25, 0.5, 0.1798], ["Ga", 0.5, 0.25, 0.1798], ["Ga", 0.75, 0.0, 0.1798], ["Ga", 0.5, 0.75, 0.1798], ["Ga", 0.75, 0.5, 0.1798], ["Sb", 0.125, 0.125, 0.1349], ["Sb", 0.375, 0.375, 0.1349], ["Sb", 0.125, 0.625, 0.1349], ["Sb", 0.375, 0.875, 0.1349], ["Sb", 0.625, 0.125, 0.1349], ["Sb", 0.875, 0.375, 0.1349], ["Sb", 0.625, 0.625, 0.1349], ["Sb", 0.875, 0.875, 0.1349], ["Ga", 0.9989, 0.0089, 0.0886], ["Ga", 0.2428, 0.2577, 0.0864], ["Ga", 0.0052, 0.5021, 0.0879], ["Ga", 0.2388, 0.7589, 0.0895], ["Ga", 0.5043, 0.9933, 0.0898], ["Ga", 0.7474, 0.2567, 0.0904], ["Ga", 0.4921, 0.5068, 0.0884], ["Ga", 0.7456, 0.7511, 0.089], ["Sb", 0.113, 0.3766, 0.0377], ["Sb", 0.3744, 0.1116, 0.0438], ["Sb", 0.1319, 0.8964, 0.0405], ["Sb", 0.3633, 0.6386, 0.0457], ["Sb", 0.6331, 0.3885, 0.042], ["Sb", 0.8824, 0.1487, 0.0458], ["Sb", 0.6123, 0.8615, 0.0427], ["Sb", 0.8911, 0.6487, 0.0449], ["Ga", 0.9649, 0.2748, 0.981], ["Ga", 0.3068, 0.9564, 0.9907], ["Ga", 0.9638, 0.8333, 0.9965], ["Ga", 0.2372, 0.5197, 0.9981], ["Ga", 0.5503, 0.2004, 0.0153], ["Ga", 0.7502, 0.0047, 0.0139], ["Ga", 0.4661, 0.7451, 0.9884], ["Ga", 0.8019, 0.4982, 0.0004], ["O", 0.4521, 0.5805, 0.7463], ["Al", 0.9891, 0.5867, 0.8442], ["Ti", 0.7592, 0.3121, 0.9327], ["Al", 0.0057, 0.0744, 0.6986], ["Ti", 0.4345, 0.4294, 0.6074], ["N", 0.9054, 0.9285, 0.8008], ["Al", 0.3488, 0.0672, 0.9035], ["O", 0.1578, 0.3177, 0.678], ["Al", 0.5752, 0.8878, 0.6169], ["O", 0.2341, 0.7361, 0.7268], ["Al", 0.1783, 0.6078, 0.7437], ["Al", 0.7408, 0.032, 0.6824], ["O", 0.4083, 0.1517, 0.8506], ["O", 0.9166, 0.866, 0.6422], ["Ti", 0.2548, 0.611, 0.5979], ["Al", 0.2363, 0.4192, 0.5303], ["Al", 0.0174, 0.4515, 0.783], ["Al", 0.8322, 0.1208, 0.5153], ["Al", 0.7303, 0.38, 0.7233], ["O", 0.4629, 0.4968, 0.9028], ["Al", 0.4898, 0.6001, 0.6988], ["O", 0.5158, 0.782, 0.8682], ["Al", 0.4978, 0.4953, 0.955], ["N", 0.7824, 0.4147, 0.8923], ["O", 0.0395, 0.5759, 0.7546], ["Al", 0.6121, 0.6589, 0.5104], ["Al", 0.5372, 0.2124, 0.8758], ["O", 0.3378, 0.3762, 0.7358], ["O", 0.2646, 0.0433, 0.9488], ["O", 0.7745, 0.5104, 0.622], ["Al", 0.1541, 0.1323, 0.9362], ["Al", 0.6446, 0.8425, 0.8805], ["N", 0.5445, 0.3545, 0.8552], ["N", 0.4699, 0.162, 0.7661], ["O", 0.5297, 0.252, 0.503], ["Al", 0.7306, 0.6659, 0.7255], ["Al", 0.3604, 0.2803, 0.7711], ["O", 0.1366, 0.0344, 0.6888], ["Al", 0.3925, 0.1421, 0.6213], ["O", 0.6366, 0.6568, 0.4587], ["N", 0.646, 0.1325, 0.7009], ["N", 0.3682, 0.7763, 0.7965], ["O", 0.2919, 0.3454, 0.4896], ["Al", 0.1939, 0.9812, 0.84], ["O", 0.0206, 0.0716, 0.6271], ["O", 0.5988, 0.6954, 0.7083], ["O", 0.6842, 0.4875, 0.8166], ["N", 0.8956, 0.4964, 0.8112], ["O", 0.2558, 0.7709, 0.5794], ["Al", 0.2014, 0.3704, 0.7239], ["N", 0.5305, 0.5207, 0.6535], ["O", 0.8918, 0.7528, 0.5292], ["O", 0.1707, 0.8889, 0.7959], ["Al", 0.1482, 0.5255, 0.657], ["N", 0.8706, 0.9905, 0.7076], ["O", 0.713, 0.783, 0.9237], ["O", 0.729, 0.5224, 0.7346], ["O", 0.9015, 0.316, 0.619], ["Al", 0.2194, 0.8206, 0.5327], ["Al", 0.9015, 0.4619, 0.6092], ["O", 0.0932, 0.8517, 0.518], ["Al", 0.6489, 0.7911, 0.6745], ["O", 0.8621, 0.1871, 0.9449], ["N", 0.8014, 0.6941, 0.7709], ["N", 0.9331, 0.2154, 0.5322], ["Al", 0.3658, 0.095, 0.733], ["Al", 0.751, 0.1539, 0.8247], ["Al", 0.4127, 0.4307, 0.8564], ["O", 0.6098, 0.1438, 0.8354], ["Al", 0.8789, 0.5058, 0.9234], ["Al", 0.4897, 0.0898, 0.8134], ["Al", 0.8479, 0.6269, 0.5426], ["O", 0.376, 0.2846, 0.63], ["Al", 0.8364, 0.8485, 0.9334], ["Al", 0.3083, 0.8982, 0.5993], ["O", 0.8683, 0.1215, 0.8477], ["Ti", 0.6699, 0.0831, 0.5939], ["O", 0.1367, 0.2566, 0.6114], ["Al", 0.0384, 0.1242, 0.516], ["Al", 0.7761, 0.5523, 0.7853], ["N", 0.9747, 0.789, 0.9423], ["O", 0.7367, 0.1647, 0.4761], ["O", 0.0928, 0.2403, 0.9583], ["O", 0.7223, 0.3454, 0.6716], ["Al", 0.2673, 0.9912, 0.6798], ["O", 0.2947, 0.9401, 0.5448], ["O", 0.2582, 0.1851, 0.748], ["Al", 0.1353, 0.1151, 0.6027], ["O", 0.7395, 0.8186, 0.8456], ["N", 0.8853, 0.3867, 0.4742], ["O", 0.1765, 0.5875, 0.9494], ["O", 0.1061, 0.1426, 0.4694], ["Al", 0.1304, 0.1717, 0.7746], ["Al", 0.6267, 0.3571, 0.8089], ["Ti", 0.6062, 0.0849, 0.9326], ["O", 0.0949, 0.3911, 0.525], ["O", 0.1437, 0.1042, 0.5509], ["N", 0.9371, 0.0127, 0.4949], ["O", 0.4883, 0.5779, 0.5019], ["O", 0.9529, 0.224, 0.6824], ["O", 0.5287, 0.7681, 0.5291], ["Ti", 0.3981, 0.2621, 0.5231], ["Al", 0.9203, 0.9943, 0.8523], ["Al", 0.9668, 0.2655, 0.7358], ["N", 0.413, 0.6062, 0.5836], ["O", 0.2515, 0.566, 0.7869], ["O", 0.5365, 0.1103, 0.6211], ["O", 0.7862, 0.5846, 0.953], ["O", 0.312, 0.9566, 0.7319], ["O", 0.3162, 0.1478, 0.4968], ["N", 0.9336, 0.5067, 0.5572], ["O", 0.1874, 0.5114, 0.7065], ["Al", 0.6196, 0.4519, 0.8905], ["N", 0.8733, 0.3955, 0.9656], ["Al", 0.6138, 0.1358, 0.5035], ["O", 0.2653, 0.0489, 0.6134], ["O", 0.3804, 0.16, 0.5659], ["Al", 0.5382, 0.0672, 0.6734], ["O", 0.0493, 0.0278, 0.9352], ["O", 0.7064, 0.1372, 0.5451], ["Al", 0.9564, 0.6916, 0.763], ["Al", 0.2721, 0.2094, 0.8463], ["N", 0.3896, 0.0861, 0.6779], ["Al", 0.808, 0.4128, 0.8403], ["N", 0.9983, 0.1256, 0.7515], ["O", 0.7469, 0.1091, 0.7747], ["Al", 0.4869, 0.6414, 0.8808], ["Al", 0.2434, 0.3285, 0.6363], ["N", 0.0596, 0.9347, 0.8609], ["Al", 0.4132, 0.6719, 0.5332], ["Al", 0.6696, 0.6518, 0.9368], ["O", 0.91, 0.9608, 0.5657], ["Al", 0.9049, 0.0505, 0.9411], ["O", 0.4497, 0.5672, 0.8351], ["O", 0.8576, 0.3487, 0.7407], ["Al", 0.309, 0.8158, 0.914], ["N", 0.4751, 0.1367, 0.9203], ["O", 0.6316, 0.321, 0.7574], ["N", 0.5375, 0.0063, 0.5013], ["Ti", 0.9031, 0.9893, 0.6155], ["O", 0.7823, 0.7586, 0.6901], ["N", 0.546, 0.6334, 0.9646], ["N", 0.3757, 0.8456, 0.9625], ["O", 0.3555, 0.6787, 0.9027], ["O", 0.9878, 0.7794, 0.7255], ["Ti", 0.3936, 0.6318, 0.7901], ["Al", 0.0395, 0.8567, 0.8146], ["Al", 0.656, 0.4449, 0.6364], ["Al", 0.5387, 0.9105, 0.5427], ["O", 0.6256, 0.9687, 0.9027], ["O", 0.7544, 0.2952, 0.8211], ["N", 0.6535, 0.945, 0.577], ["O", 0.0365, 0.5824, 0.4836], ["O", 0.0895, 0.4864, 0.8271], ["Al", 0.2671, 0.7394, 0.6735], ["N", 0.177, 0.6631, 0.6418], ["O", 0.239, 0.1704, 0.8954], ["Al", 0.0322, 0.3096, 0.646], ["O", 0.2753, 0.4832, 0.8742], ["Al", 0.2834, 0.0778, 0.5398], ["Al", 0.9026, 0.8441, 0.6928], ["O", 0.7128, 0.6087, 0.5374], ["N", 0.3185, 0.9312, 0.8736], ["Al", 0.8187, 0.2419, 0.6522], ["Al", 0.4894, 0.6481, 0.627], ["N", 0.9803, 0.7205, 0.8167], ["O", 0.4518, 0.8979, 0.5909], ["O", 0.6413, 0.1044, 0.9874], ["O", 0.6713, 0.2066, 0.9064], ["Al", 0.2261, 0.4645, 0.8257], ["Al", 0.6226, 0.1729, 0.7496], ["Al", 0.4217, 0.8621, 0.8377], ["Al", 0.9482, 0.3576, 0.5231], ["N", 0.7853, 0.1003, 0.633], ["Al", 0.0616, 0.5374, 0.5304], ["O", 0.5689, 0.3788, 0.6], ["O", 0.5935, 0.7475, 0.6283], ["O", 0.285, 0.8706, 0.652], ["Al", 0.9564, 0.8793, 0.5254], ["N", 0.6219, 0.9347, 0.6659], ["Al", 0.2949, 0.5526, 0.9192], ["O", 0.6148, 0.4048, 0.942], ["O", 0.3525, 0.4813, 0.9623], ["O", 0.8667, 0.9599, 0.9008], ["N", 0.9829, 0.5819, 0.8975], ["O", 0.3599, 0.3846, 0.5562], ["Al", 0.0703, 0.6734, 0.9274], ["Al", 0.2744, 0.8456, 0.7626], ["N", 0.261, 0.4692, 0.6234], ["Al", 0.8328, 0.796, 0.8107], ["N", 0.1867, 0.1181, 0.8192], ["O", 0.4967, 0.9542, 0.8122], ["Al", 0.8769, 0.0341, 0.7627], ["O", 0.3102, 0.7399, 0.5033], ["O", 0.1655, 0.7877, 0.9146], ["N", 0.317, 0.3418, 0.821], ["N", 0.087, 0.3339, 0.7592], ["O", 0.4031, 0.6868, 0.6691], ["Al", 0.0623, 0.892, 0.9123], ["O", 0.0241, 0.4604, 0.6418], ["O", 0.1993, 0.5583, 0.5463], ["N", 0.8499, 0.943, 0.977], ["O", 0.6304, 0.5988, 0.8896]]}, "structure_after_r2scan": {"lattice_angstrom": [[12.272, 0.0, 0.0], [0.0, 12.272, 0.0], [0.0, 0.0, 34.126]], "sites_fractional": [["Ga", 0.001, 0.0162, 0.4485], ["Ga", 0.2273, 0.202, 0.4605], ["Ga", 0.9555, 0.4735, 0.4526], ["Ga", 0.3241, 0.7892, 0.4546], ["Ga", 0.4511, 0.9519, 0.4606], ["Ga", 0.7852, 0.268, 0.45], ["Ga", 0.5138, 0.5351, 0.4476], ["Ga", 0.7213, 0.7282, 0.429], ["Sb", 0.1236, 0.3715, 0.4107], ["Sb", 0.3725, 0.1147, 0.4085], ["Sb", 0.1332, 0.8707, 0.4131], ["Sb", 0.3705, 0.6319, 0.4029], ["Sb", 0.6236, 0.3735, 0.4105], ["Sb", 0.8816, 0.132, 0.3991], ["Sb", 0.615, 0.8945, 0.4038], ["Sb", 0.8812, 0.6174, 0.4005], ["Ga", 0.0095, 0.2589, 0.3596], ["Ga", 0.2454, 0.9962, 0.3626], ["Ga", 0.0105, 0.7573, 0.3619], ["Ga", 0.2421, 0.4934, 0.3621], ["Ga", 0.4964, 0.2473, 0.3636], ["Ga", 0.7523, 0.0039, 0.359], ["Ga", 0.5033, 0.7532, 0.3595], ["Ga", 0.743, 0.493, 0.3605], ["Sb", 0.125, 0.125, 0.3147], ["Sb", 0.375, 0.375, 0.3147], ["Sb", 0.125, 0.625, 0.3147], ["Sb", 0.375, 0.875, 0.3147], ["Sb", 0.625, 0.125, 0.3147], ["Sb", 0.875, 0.375, 0.3147], ["Sb", 0.625, 0.625, 0.3147], ["Sb", 0.875, 0.875, 0.3147], ["Ga", 0.0, 0.0, 0.2697], ["Ga", 0.25, 0.25, 0.2697], ["Ga", 0.0, 0.5, 0.2697], ["Ga", 0.25, 0.75, 0.2697], ["Ga", 0.5, 0.0, 0.2697], ["Ga", 0.75, 0.25, 0.2697], ["Ga", 0.5, 0.5, 0.2697], ["Ga", 0.75, 0.75, 0.2697], ["Sb", 0.125, 0.375, 0.2248], ["Sb", 0.375, 0.125, 0.2248], ["Sb", 0.125, 0.875, 0.2248], ["Sb", 0.375, 0.625, 0.2248], ["Sb", 0.625, 0.375, 0.2248], ["Sb", 0.875, 0.125, 0.2248], ["Sb", 0.625, 0.875, 0.2248], ["Sb", 0.875, 0.625, 0.2248], ["Ga", 0.0, 0.25, 0.1798], ["Ga", 0.25, 0.0, 0.1798], ["Ga", 0.0, 0.75, 0.1798], ["Ga", 0.25, 0.5, 0.1798], ["Ga", 0.5, 0.25, 0.1798], ["Ga", 0.75, 0.0, 0.1798], ["Ga", 0.5, 0.75, 0.1798], ["Ga", 0.75, 0.5, 0.1798], ["Sb", 0.125, 0.125, 0.1349], ["Sb", 0.375, 0.375, 0.1349], ["Sb", 0.125, 0.625, 0.1349], ["Sb", 0.375, 0.875, 0.1349], ["Sb", 0.625, 0.125, 0.1349], ["Sb", 0.875, 0.375, 0.1349], ["Sb", 0.625, 0.625, 0.1349], ["Sb", 0.875, 0.875, 0.1349], ["Ga", 0.003, 0.004, 0.089], ["Ga", 0.2459, 0.2523, 0.0863], ["Ga", 0.007, 0.4997, 0.0884], ["Ga", 0.24, 0.7557, 0.0899], ["Ga", 0.5048, 0.9917, 0.0897], ["Ga", 0.7501, 0.2524, 0.0911], ["Ga", 0.4945, 0.5027, 0.0888], ["Ga", 0.7473, 0.7479, 0.0892], ["Sb", 0.11, 0.3659, 0.0391], ["Sb", 0.3704, 0.102, 0.0423], ["Sb", 0.1296, 0.8857, 0.0403], ["Sb", 0.3604, 0.6277, 0.0468], ["Sb", 0.6316, 0.3783, 0.0429], ["Sb", 0.8793, 0.1354, 0.0466], ["Sb", 0.6081, 0.8519, 0.0433], ["Sb", 0.8861, 0.6367, 0.0444], ["Ga", 0.9637, 0.2537, 0.9841], ["Ga", 0.305, 0.9365, 0.9912], ["Ga", 0.9608, 0.8135, 0.998], ["Ga", 0.2363, 0.5039, 0.9998], ["Ga", 0.5475, 0.1906, 0.0151], ["Ga", 0.7501, 0.9894, 0.0152], ["Ga", 0.4643, 0.7236, 0.9887], ["Ga", 0.7967, 0.4775, 0.0021], ["O", 0.4451, 0.5491, 0.7488], ["Al", 0.9854, 0.5573, 0.8461], ["Ti", 0.7578, 0.2839, 0.935], ["Al", 0.0033, 0.0429, 0.6974], ["Ti", 0.4263, 0.3985, 0.6102], ["N", 0.9015, 0.8992, 0.802], ["Al", 0.3455, 0.0422, 0.9036], ["O", 0.1489, 0.2911, 0.6798], ["Al", 0.5712, 0.8567, 0.6189], ["O", 0.2296, 0.7055, 0.7292], ["Al", 0.172, 0.5778, 0.7459], ["Al", 0.7367, 0.9997, 0.6838], ["O", 0.4045, 0.1216, 0.853], ["O", 0.9115, 0.8311, 0.644], ["Ti", 0.2492, 0.5834, 0.5997], ["Al", 0.2314, 0.3925, 0.5315], ["Al", 0.0103, 0.4191, 0.7851], ["Al", 0.8264, 0.1017, 0.5154], ["Al", 0.7273, 0.3495, 0.7262], ["O", 0.4574, 0.4722, 0.9051], ["Al", 0.482, 0.5678, 0.701], ["O", 0.5131, 0.7556, 0.8708], ["Al", 0.4949, 0.4718, 0.9568], ["N", 0.7789, 0.3882, 0.8952], ["O", 0.0339, 0.5446, 0.7574], ["Al", 0.6161, 0.6326, 0.5087], ["Al", 0.5332, 0.1842, 0.8777], ["O", 0.3315, 0.3473, 0.7373], ["O", 0.2619, 0.0207, 0.9494], ["O", 0.7623, 0.4804, 0.6259], ["Al", 0.1511, 0.1088, 0.937], ["Al", 0.6413, 0.8184, 0.8824], ["N", 0.5398, 0.3268, 0.8583], ["N", 0.4662, 0.1321, 0.7679], ["O", 0.5243, 0.2246, 0.5072], ["Al", 0.7236, 0.635, 0.7279], ["Al", 0.3558, 0.2509, 0.7722], ["O", 0.1372, 0.0025, 0.6929], ["Al", 0.3873, 0.1134, 0.6245], ["O", 0.6207, 0.6501, 0.4564], ["N", 0.6433, 0.1016, 0.7024], ["N", 0.3651, 0.7478, 0.7988], ["O", 0.2884, 0.3177, 0.4919], ["Al", 0.1896, 0.9519, 0.8407], ["O", 0.0134, 0.0407, 0.6357], ["O", 0.5915, 0.663, 0.7105], ["O", 0.6794, 0.4562, 0.8194], ["N", 0.8902, 0.4683, 0.8138], ["O", 0.2483, 0.7423, 0.5813], ["Al", 0.195, 0.3426, 0.7253], ["N", 0.5205, 0.4879, 0.6559], ["O", 0.8777, 0.7394, 0.5269], ["O", 0.1671, 0.8583, 0.7971], ["Al", 0.1402, 0.4965, 0.6586], ["N", 0.8669, 0.959, 0.7086], ["O", 0.7094, 0.7591, 0.9259], ["O", 0.7231, 0.4917, 0.7374], ["O", 0.8906, 0.2892, 0.6211], ["Al", 0.2164, 0.7925, 0.5343], ["Al", 0.8891, 0.4364, 0.6114], ["O", 0.0919, 0.821, 0.5166], ["Al", 0.6416, 0.7596, 0.6769], ["O", 0.8594, 0.1634, 0.9458], ["N", 0.7946, 0.6638, 0.7735], ["N", 0.9256, 0.1941, 0.5348], ["Al", 0.3629, 0.0638, 0.7345], ["Al", 0.7484, 0.1243, 0.8259], ["Al", 0.4082, 0.4037, 0.8584], ["O", 0.6062, 0.1176, 0.8371], ["Al", 0.876, 0.4798, 0.9254], ["Al", 0.4867, 0.061, 0.8151], ["Al", 0.864, 0.599, 0.529], ["O", 0.3666, 0.2559, 0.6329], ["Al", 0.8331, 0.8251, 0.9352], ["Al", 0.3046, 0.8678, 0.6011], ["O", 0.8649, 0.0928, 0.8497], ["Ti", 0.6661, 0.0541, 0.5953], ["O", 0.1244, 0.2253, 0.6142], ["Al", 0.0315, 0.1025, 0.5199], ["Al", 0.7698, 0.5222, 0.7878], ["N", 0.9717, 0.7651, 0.9443], ["O", 0.7294, 0.1438, 0.4771], ["O", 0.0897, 0.2129, 0.9616], ["O", 0.7146, 0.3137, 0.675], ["Al", 0.2659, 0.9608, 0.6809], ["O", 0.2875, 0.9132, 0.5479], ["O", 0.256, 0.1541, 0.7495], ["Al", 0.1254, 0.0827, 0.6075], ["O", 0.7372, 0.7933, 0.848], ["N", 0.8759, 0.3642, 0.4763], ["O", 0.1752, 0.5646, 0.9514], ["O", 0.0997, 0.124, 0.4731], ["Al", 0.127, 0.1406, 0.7751], ["Al", 0.6225, 0.3251, 0.8117], ["Ti", 0.6027, 0.0607, 0.9353], ["O", 0.0897, 0.3674, 0.5234], ["O", 0.1344, 0.0756, 0.5553], ["N", 0.9313, 0.9926, 0.4976], ["O", 0.4898, 0.5524, 0.5025], ["O", 0.9436, 0.1978, 0.6842], ["O", 0.5348, 0.7371, 0.5323], ["Ti", 0.3923, 0.2324, 0.5266], ["Al", 0.9162, 0.9649, 0.8531], ["Al", 0.9624, 0.2349, 0.7372], ["N", 0.4079, 0.5773, 0.5854], ["O", 0.2448, 0.538, 0.7896], ["O", 0.5323, 0.0808, 0.6228], ["O", 0.7843, 0.5612, 0.9547], ["O", 0.3129, 0.9249, 0.7339], ["O", 0.3086, 0.1188, 0.5002], ["N", 0.9266, 0.4757, 0.5603], ["O", 0.181, 0.4833, 0.7083], ["Al", 0.6163, 0.4242, 0.8929], ["N", 0.8691, 0.3717, 0.9686], ["Al", 0.6096, 0.1101, 0.5055], ["O", 0.2576, 0.0191, 0.6173], ["O", 0.3719, 0.1313, 0.5693], ["Al", 0.5352, 0.0368, 0.6749], ["O", 0.0471, 0.0036, 0.9358], ["O", 0.7037, 0.1074, 0.5464], ["Al", 0.9502, 0.6599, 0.765], ["Al", 0.2681, 0.1818, 0.8471], ["N", 0.3871, 0.0565, 0.6798], ["Al", 0.8033, 0.3842, 0.8428], ["N", 0.9953, 0.0946, 0.7518], ["O", 0.7436, 0.0789, 0.7762], ["Al", 0.4836, 0.6148, 0.8823], ["Al", 0.2328, 0.2987, 0.6374], ["N", 0.0555, 0.9056, 0.8617], ["Al", 0.4163, 0.6438, 0.5348], ["Al", 0.6672, 0.6275, 0.9383], ["O", 0.9343, 0.9316, 0.5697], ["Al", 0.9034, 0.0271, 0.9414], ["O", 0.4464, 0.5402, 0.8371], ["O", 0.8548, 0.3201, 0.7444], ["Al", 0.3055, 0.7909, 0.9153], ["N", 0.4709, 0.1098, 0.9229], ["O", 0.6289, 0.2894, 0.7603], ["N", 0.5339, 0.9807, 0.505], ["Ti", 0.9002, 0.9551, 0.618], ["O", 0.7748, 0.7288, 0.6931], ["N", 0.5448, 0.6095, 0.9671], ["N", 0.3735, 0.8248, 0.9636], ["O", 0.353, 0.6534, 0.905], ["O", 0.9815, 0.7466, 0.7273], ["Ti", 0.3872, 0.6028, 0.7923], ["Al", 0.0351, 0.8269, 0.8154], ["Al", 0.6462, 0.4125, 0.6397], ["Al", 0.5392, 0.8804, 0.5448], ["O", 0.6237, 0.9438, 0.9056], ["O", 0.7505, 0.2656, 0.8246], ["N", 0.6526, 0.9148, 0.5799], ["O", 0.9877, 0.5662, 0.4948], ["O", 0.0835, 0.453, 0.8296], ["Al", 0.2622, 0.7094, 0.6757], ["N", 0.1723, 0.634, 0.6437], ["O", 0.2357, 0.1478, 0.8965], ["Al", 0.0207, 0.2842, 0.648], ["O", 0.2713, 0.4555, 0.8761], ["Al", 0.2736, 0.0505, 0.5435], ["Al", 0.8963, 0.812, 0.6947], ["O", 0.7294, 0.5698, 0.523], ["N", 0.3148, 0.9047, 0.8749], ["Al", 0.8107, 0.212, 0.6541], ["Al", 0.4835, 0.6168, 0.6292], ["N", 0.975, 0.6913, 0.8186], ["O", 0.4487, 0.8676, 0.5922], ["O", 0.6399, 0.0923, 0.9895], ["O", 0.6661, 0.1823, 0.9089], ["Al", 0.2206, 0.4343, 0.8276], ["Al", 0.619, 0.1419, 0.751], ["Al", 0.4192, 0.8344, 0.8396], ["Al", 0.9385, 0.3362, 0.5262], ["N", 0.7803, 0.0687, 0.6346], ["Al", 0.0549, 0.5063, 0.5354], ["O", 0.5595, 0.3462, 0.6029], ["O", 0.5866, 0.7166, 0.6308], ["O", 0.2837, 0.8392, 0.6538], ["Al", 0.9562, 0.8561, 0.5253], ["N", 0.6165, 0.9036, 0.6682], ["Al", 0.2938, 0.5258, 0.9209], ["O", 0.6099, 0.3796, 0.9447], ["O", 0.3505, 0.4586, 0.9656], ["O", 0.8645, 0.934, 0.9023], ["N", 0.9806, 0.5558, 0.8997], ["O", 0.3515, 0.355, 0.5585], ["Al", 0.0673, 0.6491, 0.929], ["Al", 0.2711, 0.8152, 0.764], ["N", 0.2512, 0.4398, 0.6245], ["Al", 0.8284, 0.7673, 0.8125], ["N", 0.1829, 0.0893, 0.8206], ["O", 0.4993, 0.9257, 0.8158], ["Al", 0.8744, 0.0037, 0.763], ["O", 0.3131, 0.7156, 0.5055], ["O", 0.1625, 0.7635, 0.917], ["N", 0.3145, 0.3136, 0.8226], ["N", 0.0831, 0.3029, 0.7613], ["O", 0.3963, 0.6544, 0.6713], ["Al", 0.0593, 0.8672, 0.9133], ["O", 0.0137, 0.434, 0.6445], ["O", 0.1935, 0.5308, 0.5472], ["N", 0.848, 0.923, 0.9787], ["O", 0.6267, 0.5712, 0.8919]]}, "definitions": "The barrier for holes is the channel's valence edge less the insulator's, and that for electrons is the insulator's conduction edge less the channel's. By our own rule, the glass's valence edge passes over one filled level for every 20 anions, which in oxides usually puts it 0.2 to 0.7 eV under the highest, and with nitrogen can put it further. Its conduction edge passes over up to as many empty levels that are spread over fewer than ten atoms.", "run_times": ["r²SCAN and HSE06 on the channel's crystal in our DFT code (8 atoms): 64 s on 16 vCPUs (AMD EPYC).", "melt, quench and vibrations of the glass with PET-MAD, 6 runs (122 atoms): 1,543 to 2,869 s each on 4 vCPUs (AMD EPYC, Intel Xeon).", "r²SCAN relaxation of the glass in our DFT code, 6 runs (122 atoms): 136 to 544 s each on 16 vCPUs (AMD EPYC).", "levels of the glass in our DFT code, once with HSE06 and twice with dielectric-dependent PBE0, 6 runs (122 atoms): 207 to 402 s each on 16 vCPUs (AMD EPYC, Intel Xeon).", "melt and quench of the insulator on the channel with PET-MAD, 10 runs (291 atoms): 600 to 1,730 s each on 16 vCPUs (AMD EPYC, Intel Xeon).", "r²SCAN relaxation of the stack in our DFT code, 10 runs (291 atoms): 300 to 833 s each on 16 vCPUs (AMD EPYC, Intel Xeon)."]}